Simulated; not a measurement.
{"step": "Ti(CH3CH(CH2)CH3)I3* + H* → TiI3* + CH3CH(CH3)CH3*", "abbreviations": {"CH3CH(CH2)CH3": "isobutyl, C4H9"}, "face": "γ-TiAl(110)", "about": "Part of a network of reactions for the thermal atomic layer deposition of TiAl on itself. The slab was cut from the crystal at rev-vdW-DF2's lattice (a = 2.808, c = 4.064 Å), and is 8.4 Å thick, with its lowest 57% of atoms held and Al outermost. Its indices are those of the usual four-atom cell, whose a is √2 times that one. In rev-vdW-DF2 it had the lowest surface energy, by only 1 to 3%, of 8 endings of 5 low-index faces that aren't polar, each in its smallest cell, at chemical potentials midway between those of the film's equilibria with its two neighbouring solids. In rev-vdW-DF2's tests of this slab with Cl, CO and an adatom, a finer k-mesh than the energies' moved an energy of adsorption by up to 0.02 eV (1.3%), a wider cell (where the site was the same) by 0.02 eV (1.4%), and more held layers by 0.09 eV (6.0%), where the percentages are of those energies' mean size. The film is taken to be this form of the crystal, though it may grow in another, or be amorphous. The clean slab has no moment in rev-vdW-DF2, but r²SCAN+rVV10 has a magnetic state that is 5 meV an atom lower, which isn't used.", "method": "Plane-wave PAW DFT in our DFT code. rev-vdW-DF2 made the structures and vibrations, from starts that learned potentials proposed, and r²SCAN+rVV10, optB88-vdW and RPBE are single points on those structures. optB88-vdW is close kin to rev-vdW-DF2, so their agreement shows little, and RPBE has no dispersion, so it binds large fragments too weakly. A star marks what is adsorbed. Each fragment is alone in its cell on a clean face, where a film that grows is crowded and rough. Energies are electronic, with no zero-point energy unless they say so. The slab is Al48Ti36, with its lowest 48 atoms held, in a cell of 1.37 nm² by 27.5 Å, with a dipole correction. Its k-mesh is 2×2 shifted for structures and 3×3 for energies, which are extrapolated from a Gaussian smearing of 0.2 eV. Each energy had a search for lower electronic states. rev-vdW-DF2's also tested for a magnet, and the other methods have spin only where it found one. Wavenumbers are with the slab held still, so by the reduced mass the stretch of a bond to one of its atoms is too low, by up to about half where that atom is much the lighter. Reactants and products are each at their lowest found, and apart, from runs that aren't among those timed here. Atoms count as bonded within 1.22 times the sum of their covalent radii plus 0.1 Å, and hollows of different stacking aren't told apart.", "search": "The learned potential PET-MAD began 18 scans and 40 guesses with the bonds half made, and refined the lowest, which it also tried at 24 other places. Another learned potential climbed from 32 copies of the lowest tops. DFT tried 3 of the lowest paths, and a lower one may exist. Moves between sites and conformers are taken to be faster than the step. One calculator jumped between all these structures, which is the likely cause of any warning on its trajectory's energy.", "known_errors": ["Against 15 barriers of small molecules on Ru, Rh, Ir and NiAl, derived from measurements (three are those of functionals that match molecular beams, one of them RPBE), the mean absolute error was 0.41 eV (46% of the mean size) in rev-vdW-DF2, 0.50 (55%) in r²SCAN+rVV10, 0.35 (39%) in optB88-vdW and 0.16 (18%) in RPBE. On average rev-vdW-DF2 put the 7 from the gas 0.56 eV (77%) too low, the 5 splittings on the surface 0.29 eV (31%) too low and the 3 recombinations 0.28 eV (22%) too high. In rev-vdW-DF2, 29 differences between them of over 0.2 eV (0.87 on average) were 58% off, and 86% had the right sign. So rev-vdW-DF2 missed our pass mark (0.2 eV and 25%, with differences under 50% off and 85% right in sign). RPBE met it. Trends between faces are barely tested. No measured case had a halogen, a precursor or a large ligand, or was on Mo or a silicide.", "In all 26 whole reactions that were checked against tabulated enthalpies (of metal halides, carbonyls and RuO₄), all four methods put the way from the gaseous precursor to the film too far uphill, by a mean 1.6 to 1.9 eV a molecule (47% to 57% of the mean size). Their spread doesn't show this error, and how it's shared among the steps is unknown.", "A random 162 steps were searched again on PET-MAD alone, about three times as hard and from another seed. In rev-vdW-DF2 its top was over 0.1 eV lower (about 14% of a typical barrier) in 24, and that much higher in 11. Only 10 of the lower ones were converged saddles that lead to the products, and those were at most 0.5 eV lower.", "As a test of the program alone, VASP made r²SCAN+rVV10 single points on the same structures for 1099 steps of smaller fragments without spin. Its barriers differed from our DFT code's by a mean 0.004 eV (0.6% of their mean size), and by at most 0.03."], "outcome": "The top is a saddle that was converged on DFT's forces, with a negative curvature along its mode. DFT relaxations from its two sides gave the structures before and after it. Those could stop at 0.05 eV/Å, so either may be a shelf and no true minimum.", "reaction_energy_eV": {"rev-vdW-DF2": -0.18, "r²SCAN+rVV10": -0.13, "optB88-vdW": -0.2, "RPBE": -0.76, "range": "0.63 eV, 198% of their mean size (0.07 eV without RPBE)", "signs": "agree"}, "in_rev-vdW-DF2": {"apart": {"Ti(CH3CH(CH2)CH3)I3*": "Ti to 4 Al and 1 Ti; C to 1 Al; I to 1 Al (×3)", "H*": "H to 1 Al and 2 Ti", "TiI3*": "Ti to 4 Al and 1 Ti; I to 1 Al (×3)", "CH3CH(CH3)CH3*": "no bond to the slab"}, "along_the_path": {"before": {"eV_against_the_top_on_the_structures_mesh": -1.56, "parting_Ti1–C2_Å": 2.56, "forming_C2–H18_Å": 2.86, "bonded": "Ti to 4 Al and 1 Ti; C to 1 Al; I to 1 Al (×3); H to 1 Al and 2 Ti"}, "top": {"eV_against_the_top_on_the_structures_mesh": 0.0, "parting_Ti1–C2_Å": 3.85, "forming_C2–H18_Å": 1.55, "bonded": "Ti to 4 Al and 1 Ti; C to 1 Al; I to 1 Al (×3); H to 1 Al"}, "after": {"eV_against_the_top_on_the_structures_mesh": -1.8, "parting_Ti1–C2_Å": 5.39, "forming_C2–H18_Å": 1.1, "bonded": "Ti to 4 Al and 1 Ti; I to 1 Al (×3)"}}, "at_the_top": {"bonds_to_the_slab_Å": {"Ti1–Ti(s)": [2.7], "Ti1–Al(s)": [2.78, 2.92, 2.94, 3.02], "C2–Al(s)": [2.31], "I15–Al(s)": [2.76], "I16–Al(s)": [2.81], "I17–Al(s)": [3.03], "H18–Al(s)": [1.78]}, "own_bonds_Å": {"C2–C5": 1.53, "C5–C7": 1.53, "C5–C11": 1.53, "Ti1–I15": 2.86, "Ti1–I16": 2.78, "Ti1–I17": 2.7}, "bader_charge_e": -1.51, "bader_charges_e": {"Ti1": 1.04, "C2": -0.39, "C5": 0.07, "C7": 0.02, "C11": 0.02, "I15": -0.63, "I16": -0.61, "I17": -0.56}, "work_function_eV": {"clean": 4.29, "with_it": 4.42}, "d_band_centre_of_the_bonded_atoms_when_clean_eV": 1.13, "moment_of_the_cell_μB": 0.4, "largest_move_of_a_slab_atom_Å": 0.2, "wavenumbers_cm-1": "1362i 22 31 35 44 48 59 65 68 78 82 90 96 111 139 176 196 213 231 232 276 365 377 478 588 765 816 883 936 938 968 1060 1110 1149 1174 1270 1292 1301 1345 1364 1391 1415 1430 1439 1447 2801 2886 2900 2921 2959 2981 2983 2993 2998", "structure_Å": "Ti1 0.00 0.00 1.51; C2 3.37 1.74 2.14; H3 2.40 1.59 2.64; H4 3.94 0.81 2.29; C5 4.07 2.98 2.69; H6 4.59 3.50 1.86; C7 5.14 2.59 3.71; H8 4.70 2.05 4.56; H9 5.65 3.49 4.11; H10 5.91 1.94 3.26; C11 3.08 3.98 3.29; H12 2.60 3.56 4.19; H13 3.57 4.92 3.57; H14 2.26 4.23 2.58; I15 -1.97 -1.63 2.80; I16 1.93 -1.48 2.86; I17 -0.86 2.20 2.83; H18 3.86 1.71 0.66; Ti(s) 0.15 0.21 -1.17; Al(s) 2.25 -1.18 0.08; Al(s) -2.06 -1.19 0.07; Al(s) 2.14 1.68 0.19; Al(s) -1.97 1.63 0.07"}}, "doubts": ["Some of these results are doubtful; see the notes after them."], "notes_on_the_results": {"doubts": ["The top has a moment, but r²SCAN+rVV10 would make the whole slab a magnet. So that method ran without spin, and its energy includes rev-vdW-DF2's change with spin, of -0.01 eV.", "The top has a moment in RPBE that differs from rev-vdW-DF2's by over 2 μB, so that energy may include the slab's own magnetism."]}, "run_times": ["a search for a fragment's poses with the learned potential PET-MAD (101 atoms): 729 s on 16 vCPUs (AMD EPYC).", "a search for a step's saddles with the learned potential PET-MAD (102 atoms): 3,187 s on 16 vCPUs (Intel Xeon).", "rev-vdW-DF2 search for a saddle and its ends in our DFT code, with the learned potential PET-MAD choosing the steps, 3 runs (102 atoms): 287 to 2,254 s each on 16 vCPUs (AMD EPYC, Intel Xeon).", "rev-vdW-DF2 relaxation of a slab in our DFT code (84 atoms): 24 s on 16 vCPUs (AMD EPYC).", "rev-vdW-DF2 single point on a slab in our DFT code, with a search for lower electronic states, 4 runs (84 to 102 atoms): 22 to 1,491 s each on 16 vCPUs (AMD EPYC, Intel Xeon).", "r²SCAN+rVV10 single point on a slab in our DFT code, with a search for lower electronic states, 2 runs (84 to 102 atoms): 122 to 191 s each on 16 vCPUs (AMD EPYC).", "optB88-vdW single point on a slab in our DFT code, with a search for lower electronic states (84 atoms): 37 s on 16 vCPUs (AMD EPYC).", "RPBE single point on a slab in our DFT code, with a search for lower electronic states (84 atoms): 27 s on 16 vCPUs (AMD EPYC).", "searches for saddles and their ends with a learned potential, and not DFT (102 atoms): 18 s on one shared H100.", "rev-vdW-DF2 relaxation of a held top in our DFT code, with the learned potential PET-MAD choosing the steps (102 atoms): 105 s on 16 vCPUs (AMD EPYC).", "optB88-vdW single point on a slab in our DFT code, with a search for lower electronic states (102 atoms): 340 s on 32 vCPUs (Intel Xeon).", "RPBE single point on a slab in our DFT code, with a search for lower electronic states (102 atoms): 324 s on 32 vCPUs (AMD EPYC).", "rev-vdW-DF2 force constants of an adsorbate by finite differences in our DFT code, 3 runs (102 atoms): 549 to 1,821 s each on 16 vCPUs (AMD EPYC, Intel Xeon)."]}